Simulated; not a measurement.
{"material": "amorphous SiO₂/largely crystalline HfO₂ with an oxide layer of 75% Sc and 25% Nb", "family": "dipole layers between amorphous silica and largely crystalline hafnia", "design": {"dopant": "Sc", "codopant": "Nb", "share": 25}, "added_cations_1e14_per_cm2": {"Nb": 1.81, "Sc": 5.44}, "method": "Learned potentials made this structure. NEP89 quenched the two films, and PET-MAD relaxed them, and then, with every mass set to 25 u, melted the middle of the stack at 5000 K, held it at 3200 K for 4.5 ps, cooled it to 1400 K in 9 ps and then to 100 K, and relaxed it. r²SCAN at 500 eV (PAW, Γ point, dipole correction) then relaxed it for up to 12 steps, towards 0.12 eV/Å. Atoms tagged 0 stayed where the potentials put them, and those tagged 2 moved as one body. The undoped stacks' and crystalline oxides' values were calculated beforehand in the DFT code, with the same PAW files. A threshold shift is the vacuum step of a blank, which is the same stack with a layer of HfO₂, less this stack's.", "check_against_measurements": "This method missed its check: for six elements, differences between mean shifts were 0.32 V off, where 0.25 was allowed and predicting no change gives 0.44. That supports a large change's direction, and not its size. The other quantities are unchecked. No measured shift was compared for Nb. Measured with Sc alone, in other stacks: −0.05 V for a whole film of its oxide, with fixed charge taken out (Adachi et al., ECS Transactions 11(4), 157, 2007).", "limits": "There is no silicon channel, gate metal or fixed charge, and the layer was put at the interface by hand. The potentials have no explicit long-range electrostatics. PET-MAD's energies favour large dipoles more than r²SCAN's do, so it probably exaggerates differences between layers. The slab's free faces can set its gap. The melt's height is fixed by an assumed volume for each oxide, which the added thickness mostly repeats.", "note": "This is one small glass. Its step scatters from glass to glass by 0.6 to 1.2 V, depending on the layer, so only the mean of many is a prediction. A state's shares are as the DFT code divides it among the atoms, and another division would give other shares.", "zero_of_the_shifts": "The blank only adds HfO₂ to HfO₂, which should shift nothing, yet its vacuum step lies 0.26 ± 0.05 V from that of the stack with no layer, for an unknown cause. So the zero of these shifts is unsure by about that much, and those from the blank were mostly more negative than the measured ones. This layer's mean shift is negative from the blank and positive from the stack with no layer, so the calculation doesn't show which way it moves a threshold.", "threshold_shift_of_all_cells_V": {"mean": -0.209, "standard_error": 0.058, "cells": 128, "mean_from_the_stack_with_no_layer": 0.055}, "r2SCAN": {"vacuum_step_hafnia_less_silica_eV": -2.594, "slab_gap_eV": 3.177, "highest_filled_state_shares": {"Si": 0.04, "O": 0.96, "Hf": 0.0, "Nb": 0.0, "Sc": 0.01}, "lowest_empty_state_shares": {"Si": 0.0, "O": 0.33, "Hf": 0.06, "Nb": 0.53, "Sc": 0.07}, "threshold_shift_V": 0.572, "largest_force_left_eV_per_angstrom": 0.068, "dopants": {"Nb": {"effective_coordination_number": 4.95, "oxygen_bond_angstrom": 1.945, "share_of_its_oxygens_on_Si": 0.1, "share_of_its_oxygens_on_Hf": 0.7}, "Sc": {"effective_coordination_number": 5.28, "oxygen_bond_angstrom": 2.096, "share_of_its_oxygens_on_Si": 0.5, "share_of_its_oxygens_on_Hf": 0.59}}, "Si_O_Si_bridges": 41, "oxygens_on_one_Si": 14, "O_O_bonds": 0}, "structure_from_the_learned_potentials": {"cell_angstrom": [10.5, 10.5, 29.0], "elements": "Si O Si O Si O Si Si O O O Si O Si O O O Si O O O O Si O Si O O O O Si O O O O O O Si Si Si Si Si O O O O O Si O O O O O O O O O Si O O O Si Si O O O Si O Si O O Si Si O O Hf Hf O O Hf O Hf O O O O Hf Hf O Hf O Hf O O Hf O O O O O Hf O Hf O O O O Hf O O O O Hf O O Hf O O Hf Hf O O Hf O Hf Hf O Hf O O O Hf O O O Hf O O O O O O Hf Hf O O Nb O Sc O O O O Sc Sc O Sc O O O O Nb O O Sc Sc O", "tags": "0101000011111101111111011001100100101110100001111000001000010100110100101212211221211221122211122111212111112212111122111222121212212212221212221111111111111111111111", "positions_angstrom": [[3.743, 9.258, 7.36], [6.014, 2.981, 11.162], [0.996, 9.025, 6.518], [5.284, 0.4, 13.739], [5.669, 6.847, 7.526], [3.729, 0.395, 7.573], [1.188, 6.043, 6.199], [9.689, 3.949, 5.967], [6.665, 9.501, 12.071], [1.133, 7.841, 13.501], [1.064, 6.188, 19.063], [8.726, 1.197, 9.465], [1.414, 8.186, 10.66], [3.879, 5.534, 11.459], [6.398, 7.084, 8.951], [8.152, 7.989, 10.466], [4.028, 4.428, 10.324], [10.085, 7.427, 13.033], [0.431, 4.664, 9.937], [9.101, 2.45, 10.484], [8.709, 1.194, 15.92], [3.632, 1.933, 10.937], [3.985, 4.706, 6.32], [9.983, 1.432, 12.836], [5.211, 9.611, 12.788], [5.349, 4.508, 5.394], [6.988, 3.467, 7.228], [4.141, 6.608, 18.106], [1.992, 0.906, 12.724], [10.188, 5.199, 8.633], [9.614, 4.097, 7.595], [0.588, 0.016, 14.794], [8.946, 6.193, 8.917], [3.477, 3.138, 6.559], [10.199, 6.265, 11.908], [4.702, 2.614, 8.64], [5.283, 1.724, 14.668], [8.147, 9.215, 11.443], [4.704, 2.946, 10.242], [4.295, 1.884, 7.256], [9.575, 2.758, 12.004], [2.595, 9.152, 6.21], [4.532, 5.652, 7.57], [8.241, 4.316, 5.262], [0.747, 9.041, 8.129], [2.237, 5.665, 11.759], [0.755, 5.129, 11.424], [8.679, 10.464, 10.538], [0.438, 3.73, 12.211], [8.18, 1.117, 6.224], [0.695, 7.567, 5.852], [9.844, 1.242, 8.233], [0.072, 10.287, 6.03], [0.232, 5.026, 5.381], [1.964, 0.096, 10.094], [2.716, 5.594, 5.795], [6.854, 4.629, 6.076], [5.634, 1.477, 6.443], [7.288, 1.22, 8.634], [4.647, 5.219, 12.886], [9.772, 1.103, 6.582], [0.809, 1.262, 13.809], [5.046, 8.304, 7.023], [3.22, 8.6, 8.753], [7.251, 5.551, 11.014], [7.654, 6.589, 9.864], [6.85, 6.189, 6.586], [1.781, 9.093, 9.4], [0.929, 5.877, 7.81], [10.278, 2.436, 5.783], [2.827, 0.641, 11.363], [7.044, 1.832, 7.138], [3.975, 2.995, 17.959], [3.018, 3.043, 21.725], [4.917, 6.499, 14.661], [1.769, 6.535, 23.312], [5.872, 4.789, 23.735], [9.701, 6.56, 14.406], [3.156, 10.063, 19.605], [0.623, 4.786, 23.738], [1.77, 3.037, 23.312], [7.028, 8.41, 19.125], [8.267, 3.036, 21.726], [9.317, 1.36, 20.143], [9.64, 9.846, 18.056], [9.681, 8.285, 22.208], [7.019, 3.037, 23.312], [9.338, 4.815, 19.999], [2.831, 2.756, 19.617], [0.625, 8.286, 23.732], [4.432, 8.289, 22.207], [5.546, 10.039, 21.922], [3.903, 4.79, 19.925], [7.612, 2.772, 16.046], [0.548, 8.158, 16.473], [0.624, 1.287, 23.735], [8.266, 6.54, 21.725], [4.357, 1.318, 20.075], [1.918, 1.039, 19.282], [5.446, 8.135, 17.913], [3.066, 4.79, 23.684], [7.917, 6.435, 19.52], [0.295, 6.534, 21.922], [4.458, 4.943, 16.024], [4.511, 9.954, 18.03], [1.908, 8.547, 19.231], [8.39, 10.116, 19.604], [9.392, 8.21, 20.11], [0.297, 3.037, 21.921], [3.016, 10.036, 21.724], [6.726, 4.74, 19.767], [9.682, 4.785, 22.209], [6.582, 3.206, 17.777], [9.154, 3.296, 17.937], [5.185, 4.749, 18.157], [0.701, 5.251, 16.494], [8.316, 1.291, 23.683], [1.768, 10.036, 23.309], [7.87, 6.622, 15.882], [6.72, 6.183, 17.717], [6.433, 2.854, 14.312], [9.682, 1.288, 22.208], [5.874, 1.287, 23.737], [7.018, 6.538, 23.311], [7.992, 2.977, 19.546], [3.066, 8.287, 23.682], [2.888, 6.719, 19.666], [3.066, 1.289, 23.677], [4.293, 8.246, 20.112], [8.313, 4.788, 23.68], [4.432, 4.788, 22.208], [1.293, 3.642, 18.736], [8.317, 8.288, 23.684], [8.266, 10.039, 21.726], [9.64, 9.954, 16.045], [5.546, 3.038, 21.923], [3.017, 6.538, 21.725], [5.875, 8.29, 23.734], [3.082, 7.283, 15.487], [0.293, 10.036, 21.922], [5.862, 1.307, 16.144], [4.434, 1.287, 22.206], [7.02, 10.038, 23.313], [5.545, 6.539, 21.92], [3.811, 2.353, 14.715], [10.44, 4.731, 18.183], [4.642, 8.239, 13.449], [0.133, 7.998, 18.491], [5.865, 7.732, 16.008], [8.596, 4.497, 15.65], [9.184, 8.716, 12.654], [7.038, 1.07, 19.128], [10.216, 4.357, 14.4], [6.694, 4.34, 12.475], [8.621, 3.679, 12.933], [2.782, 3.783, 15.427], [4.167, 7.044, 11.059], [0.959, 2.655, 14.702], [8.387, 8.514, 15.683], [6.813, 5.982, 14.309], [1.354, 6.9, 15.289], [9.199, 6.465, 17.907], [1.712, 5.182, 14.341], [2.794, 7.987, 12.019], [5.348, 1.395, 18.066], [3.887, 9.894, 11.756]]}, "structure_after_r2SCAN": {"cell_angstrom": [10.5, 10.5, 29.0], "elements": "Si O Si O Si O Si Si O O O Si O Si O O O Si O O O O Si O Si O O O O Si O O O O O O Si Si Si Si Si O O O O O Si O O O O O O O O O Si O O O Si Si O O O Si O Si O O Si Si O O Hf Hf O O Hf O Hf O O O O Hf Hf O Hf O Hf O O Hf O O O O O Hf O Hf O O O O Hf O O O O Hf O O Hf O O Hf Hf O O Hf O Hf Hf O Hf O O O Hf O O O Hf O O O O O O Hf Hf O O Nb O Sc O O O O Sc Sc O Sc O O O O Nb O O Sc Sc O", "tags": "0101000011111101111111011001100100101110100001111000001000010100110100101212211221211221122211122111212111112212111122111222121212212212221212221111111111111111111111", "positions_angstrom": [[3.743, 9.258, 7.36], [6.001, 3.049, 11.096], [0.996, 9.025, 6.518], [5.264, 0.364, 13.506], [5.669, 6.847, 7.526], [3.729, 0.395, 7.573], [1.188, 6.043, 6.199], [9.689, 3.949, 5.967], [6.615, 9.421, 11.907], [1.052, 7.796, 13.385], [0.737, 6.045, 18.779], [8.721, 1.222, 9.445], [1.376, 8.244, 10.638], [3.8, 5.513, 11.339], [6.398, 7.084, 8.951], [8.22, 8.041, 10.34], [3.902, 4.373, 10.25], [10.006, 7.389, 12.908], [0.448, 4.599, 9.899], [9.066, 2.497, 10.443], [8.579, 1.131, 15.649], [3.666, 1.901, 10.96], [3.985, 4.706, 6.32], [9.966, 1.408, 12.74], [5.167, 9.545, 12.609], [5.349, 4.508, 5.394], [6.988, 3.467, 7.228], [3.824, 6.493, 17.843], [1.967, 0.85, 12.652], [10.188, 5.199, 8.633], [9.614, 4.097, 7.595], [0.533, -0.051, 14.687], [8.946, 6.193, 8.917], [3.477, 3.138, 6.559], [10.147, 6.28, 11.742], [4.702, 2.614, 8.64], [5.208, 1.658, 14.45], [8.134, 9.226, 11.354], [4.674, 2.941, 10.221], [4.295, 1.884, 7.256], [9.533, 2.754, 11.965], [2.595, 9.152, 6.21], [4.532, 5.652, 7.57], [8.241, 4.316, 5.262], [0.747, 9.041, 8.129], [2.178, 5.67, 11.73], [0.711, 5.119, 11.373], [8.678, 10.515, 10.539], [0.38, 3.752, 12.206], [8.18, 1.117, 6.224], [0.695, 7.567, 5.852], [9.844, 1.242, 8.233], [0.072, 10.287, 6.03], [0.232, 5.026, 5.381], [1.941, 0.144, 10.007], [2.716, 5.594, 5.795], [6.854, 4.629, 6.076], [5.634, 1.477, 6.443], [7.288, 1.22, 8.634], [4.573, 5.193, 12.754], [9.772, 1.103, 6.582], [0.775, 1.202, 13.718], [5.046, 8.304, 7.023], [3.22, 8.6, 8.753], [7.275, 5.635, 11.039], [7.669, 6.621, 9.843], [6.85, 6.189, 6.586], [1.781, 9.12, 9.372], [0.929, 5.877, 7.81], [10.278, 2.436, 5.783], [2.808, 0.62, 11.29], [7.044, 1.832, 7.138], [3.586, 2.895, 17.571], [2.66, 2.914, 21.427], [4.792, 6.419, 14.469], [1.411, 6.406, 23.014], [5.514, 4.661, 23.438], [9.623, 6.472, 14.239], [2.823, 9.943, 19.298], [0.264, 4.657, 23.44], [1.411, 2.909, 23.014], [6.702, 8.316, 18.851], [7.909, 2.908, 21.428], [8.966, 1.229, 19.867], [9.357, 9.73, 17.809], [9.323, 8.156, 21.91], [6.661, 2.909, 23.014], [9.013, 4.701, 19.698], [2.482, 2.642, 19.286], [0.266, 8.157, 23.434], [4.073, 8.161, 21.909], [5.188, 9.91, 21.624], [3.57, 4.64, 19.639], [7.478, 2.689, 15.9], [0.392, 8.072, 16.288], [0.266, 1.159, 23.437], [7.908, 6.412, 21.427], [4.015, 1.218, 19.762], [1.597, 0.915, 18.942], [5.121, 8.032, 17.655], [2.707, 4.662, 23.386], [7.59, 6.317, 19.27], [-0.063, 6.405, 21.624], [4.344, 4.858, 15.834], [4.17, 9.842, 17.726], [1.572, 8.411, 19.037], [8.059, 9.982, 19.308], [9.044, 8.075, 19.833], [-0.061, 2.909, 21.623], [2.657, 9.908, 21.426], [6.407, 4.621, 19.561], [9.324, 4.657, 21.911], [6.263, 3.084, 17.567], [8.821, 3.083, 17.715], [4.906, 4.649, 17.897], [0.468, 5.204, 16.292], [7.958, 1.162, 23.385], [1.41, 9.907, 23.011], [7.719, 6.581, 15.719], [6.421, 6.066, 17.522], [6.324, 2.83, 14.166], [9.324, 1.159, 21.91], [5.515, 1.159, 23.439], [6.659, 6.41, 23.013], [7.631, 2.833, 19.295], [2.708, 8.159, 23.384], [2.552, 6.582, 19.375], [2.708, 1.161, 23.379], [3.972, 8.131, 19.82], [7.955, 4.66, 23.382], [4.073, 4.66, 21.91], [0.915, 3.508, 18.45], [7.959, 8.159, 23.386], [7.908, 9.91, 21.428], [9.489, 9.887, 15.814], [5.187, 2.909, 21.625], [2.658, 6.409, 21.427], [5.516, 8.162, 23.436], [3.008, 7.289, 15.326], [-0.065, 9.908, 21.624], [5.754, 1.176, 15.918], [4.076, 1.159, 21.908], [6.662, 9.909, 23.015], [5.187, 6.411, 21.622], [3.728, 2.256, 14.511], [10.075, 4.6, 17.862], [4.597, 8.191, 13.302], [-0.172, 7.875, 18.24], [5.752, 7.666, 15.813], [8.498, 4.446, 15.602], [9.124, 8.706, 12.596], [6.696, 0.924, 18.843], [10.158, 4.31, 14.354], [6.673, 4.367, 12.433], [8.576, 3.631, 12.93], [2.718, 3.595, 15.384], [4.086, 7.011, 10.923], [0.915, 2.582, 14.631], [8.26, 8.443, 15.428], [6.693, 5.863, 14.171], [1.282, 6.841, 15.13], [8.889, 6.382, 17.647], [1.706, 5.116, 14.311], [2.745, 7.948, 11.956], [5.028, 1.27, 17.759], [3.835, 9.831, 11.614]]}, "run_times": ["melt and quench of 2 cells with the learned potential PET-MAD, 64 runs (166 atoms): 2,977 to 4,756 s each on 4 vCPUs (AMD EPYC, Intel Xeon).", "r²SCAN relaxation, 128 runs (166 atoms): 106 to 1,069 s each on 16 vCPUs (AMD EPYC, Intel Xeon).", "HSE06 single point, 4 runs (166 atoms): 467 to 502 s each on 16 vCPUs (AMD EPYC)."]}